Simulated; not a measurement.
{"formula": "SrEu2(PO4)2", "space_group": "R-3m", "property": "relaxed structure and formation energy", "method": {"name": "r²SCAN", "program": "dft", "known_error": "On oxides and halides in our tests, it missed measured formation enthalpies by 0.07 eV per atom and volumes by 1% on average. Its competing phases and elements may have used any of our builds. Put on one zero, their energies agreed within 0.13 meV per atom in nine of ten, but about one magnetic run in fifty ended in another state."}, "notes": ["A learned potential took the relaxation's first steps, and DFT finished it. No distortion of lower symmetry was looked for, except any that an order of spins or orbitals brings, so the crystal may be unstable against one.", "The hull is built from a list of measured and predicted phases of these elements, in the same method. Most of those were relaxed by a learned potential and then loosely by DFT, which in a few left the potential's cell as it was.", "A label such as O1 counts that element's sites, in the structure's order.", "Our list of phases has no other structure of this formula, so none was compared.", "r²SCAN can make the volume of a compound of divalent Eu 5% too small.", "r²SCAN can choose the wrong magnetic order, or give one to a crystal that really has none."], "caution": "Some of these results are doubtful; see the notes after them.", "values": {"formation_energy_eV_per_atom": -3.116, "energy_above_hull_meV_per_atom": 8, "cohesive_energy_eV_per_atom": 5.86, "band_gap_eV": 1.53, "gap_is_direct": true, "least_direct_gap_eV": 1.53, "density_g_per_cm3": 5.83, "volume_Å3_per_atom": 12.74, "magnetic_order": "ferromagnetic", "kind_of_order_is_decided_in_this_method": false, "net_moment_μB_per_formula_unit": 14.0, "dimensions_of_bonding": 3, "is_polar": false, "nearest_neighbours_Å": {"P–O": 1.53, "Eu–O": 2.45, "Sr–O": 2.57}, "neighbours": {"Sr": "12 O (6 at 2.57 and 6 at 3.11 Å)", "Eu": "10 O (1 at 2.45, 3 at 2.66 and 6 at 2.75 Å)", "P": "4 O (1 at 1.53 and 3 at 1.55 Å)", "O1": "1 P at 1.53 Å, 1 Eu at 2.45 Å and 3 Sr at 3.11 Å", "O2": "1 P at 1.55 Å, 1 Sr at 2.57 Å and 3 Eu (1 at 2.66 and 2 at 2.75 Å)"}, "shortest_distances_of_other_pairs_Å": {"Sr–P": 3.43, "Eu–Eu": 3.46}, "lowest_mixture_of_other_formulas": [{"formula": "Eu5O(PO4)3", "space_group": "P6_3/m", "share_of_atoms": 0.574, "formation_energy_eV_per_atom": -3.148, "structure_is_from": "the Materials Project"}, {"formula": "Sr3(PO4)2", "space_group": "R-3m", "share_of_atoms": 0.333, "formation_energy_eV_per_atom": -3.162, "structure_is_from": "the Materials Project"}, {"formula": "Eu5(PO4)4", "space_group": "P-1", "share_of_atoms": 0.086, "formation_energy_eV_per_atom": -3.07, "structure_is_by_analogy": true}, {"formula": "P", "share_of_atoms": 0.007}], "energy_above_that_mixture_meV_per_atom": 8}, "structure": {"cell": {"a": 5.385, "c": 19.778}, "sites": [["Sr", "3a", 0, 0, 0], ["Eu", "6c", 0, 0, 0.2053], ["P", "6c", 0, 0, 0.4064], ["O", "6c", 0, 0, 0.329], ["O", "18h", 0.1561, 0.8439, 0.5669]], "relaxed_in": "r²SCAN", "before_relaxation": {"source": "a calculated one, made by putting other elements into a structure from the Materials Project or the Crystallography Open Database and relaxing it with the learned potential PET-OMat", "space_group": "R-3m", "cell": {"a": 5.453, "c": 20.034}, "sites": [["Sr", "3a", 0, 0, 0], ["Eu", "6c", 0, 0, 0.2075], ["P", "6c", 0, 0, 0.406], ["O", "6c", 0, 0, 0.329], ["O", "18h", 0.1558, 0.8442, 0.5675]]}}, "notes_on_the_results": {"notes": ["Through its 12 O, Sr shares faces with 8 Eu, and edges with 6 Sr and 6 P. Through its 10 O, Eu shares faces with 4 Sr and 3 Eu, edges with 3 P, and corners with 6 Eu and 4 P. Through its 4 O, P shares edges with 3 Sr and 3 Eu, and corners with 4 Eu.", "The formation energy is relative to fcc Sr (ferromagnetic in r²SCAN, unlike the real metal; the moments lower that metal by about 8 meV per Sr atom), distorted bcc Eu (antiferromagnetic in r²SCAN), black P (measured enthalpies usually start from red P or else from white P, which lies higher) and O₂ molecules.", "The relaxed crystal is itself among the listed phases, one from OQMD.", "Going by its formulas, the lowest mixture of competing phases holds more trivalent Eu than the crystal does. r²SCAN binds that ion too weakly, and so puts the crystal too low against that mixture.", "The magnetic order is undecided, since the lowest states are too close to rank with confidence.", "The gap depends on the order: in r²SCAN and on the same k-points, another state, with opposed spins and no net moment, has a gap that is 0.12 eV wider.", "The band gap is direct, at a point near k = (0.13, 0, 1.4). Both edges of the gap belong to the majority spin. The valence bands are as high at Γ, to within 0.01 eV. r²SCAN puts europium's filled 4f states too high, so the real gap may be much wider than r²SCAN's. Here k is in the reciprocal axes of the conventional cell."]}, "run_times": {"relaxation_and_ground_state": ["The learned potential PET-OMat, first guess at the structure, which DFT may not use (13 atoms): 8 s on 4 vCPUs (AMD EPYC).", "r²SCAN single point, 12 runs (spin-polarised): from 10 s (13 atoms, 49 k-points, light settings) to 36 s (26 atoms, 24 k-points, light settings) on 4 vCPUs (Intel Xeon), summing to 4.0 min.", "r²SCAN single point, 4 runs (spin-polarised): from 10 s (26 atoms, 32 k-points, light settings) to 39 s (52 atoms, 16 k-points, light settings) on 16 vCPUs (Intel Xeon), summing to 97 s.", "r²SCAN relaxation (13 atoms, 108 k-points, spin-polarised, 7 steps): 12 s on 16 vCPUs (Intel Xeon).", "r²SCAN single point with band energies, 3 runs (13 atoms, 242 k-points, spin-polarised): from 11 s (bands at 42 k-points) to 19 s (bands at 50 k-points) on 16 vCPUs (Intel Xeon), summing to 41 s.", "Together these used 57 vCPU-minutes."]}}